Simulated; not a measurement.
{"formula": "LiI", "space_group": "P6_3mc", "property": "refractive index and optical absorption", "method": {"name": "r²SCAN with spin–orbit coupling, by independent particles, with the shift that would give HSE06's gap without the coupling, and without excitons, local fields or phonons", "program": "dft", "known_error": "In our tests it missed 15 measured gaps of compounds of Tl, Pb or Bi by 0.4 eV on average, mostly too low, and eight refractive indices were 4% too high."}, "notes": ["Each transition is smeared by 0.1 eV, which limits how well an onset is placed.", "The onsets rest on HSE06's gap, which is too narrow in such halides, and leave out excitons, which lower a real edge and so take back part of that error. In our tests on five, that gap lay from 1.5 eV under the measured edge of absorption to 0.3 above it.", "The remaining notes are on the crystal's structure and ground state.", "The gap of a halide in r²SCAN+rVV10 is typically 25 to 35% too narrow, by our tests.", "With spin–orbit coupling a gap in r²SCAN+rVV10 is usually too narrow, so it needn't be nearer the real one than the gap without."], "values": {"refractive_index_at_long_wavelengths": 1.81, "electronic_permittivity": 3.26, "refractive_index_at_589_nm": 1.85, "birefringence_at_long_wavelengths": 0.006, "birefringence_at_589_nm": 0.007, "abbe_number": 28, "onset_of_direct_absorption_at_1_per_μm_eV": 5.18, "onset_above_band_gap_eV": 0.03, "onset_of_direct_absorption_at_10_per_μm_eV": 6.11, "direct_absorption_at_589_nm_per_μm": 0, "efficiency_of_an_ideal_solar_cell_0.5_μm_thick_by_direct_absorption_percent": 0.0}, "measured": ["The measured optical gap is 6.12 eV, the lowest exciton, at an unstated temperature, taken here to be of the form with space group P6_3mc (quoted on the web site homepages.ucl.ac.uk).", "A measured optical gap includes the effect of vibrations, which usually narrow it, by as much as 1 eV in the widest gaps. The exciton's binding lowers it too, and only some calculations include that. It can lie above a calculated one where the gap is indirect or forbidden, or where it is read from a Tauc plot, which depends on the kind of transition that is assumed.", "Measured on LiI (phase not stated): electronic permittivity 3.8 (4 K).", "Measured on LiI (phase not stated): electronic permittivity 3.8 (from n squared).", "Measured on LiI (Fm-3m): refractive index 1.96 (at 470 nm, Eu-activated).", "Measured on LiI (NaCl type, Fm-3m): refractive index 1.96 (single crystal, at 470 nm)."], "structure": {"cell": {"a": 4.503, "c": 7.311}, "sites": [["Li", "2b", "1/3", "2/3", 0], ["I", "2b", "1/3", "2/3", 0.377]], "relaxed_in": "r²SCAN+rVV10", "starting_structure": "a calculated one from the Materials Project"}, "ground_state": {"method": "r²SCAN+rVV10", "program": "dft", "energy_above_hull_meV_per_atom": 0, "magnetic_order": "none"}, "notes_on_the_results": {"notes": ["Every transition is moved up by 0.34 eV, which without the coupling would make the least direct gap 5.48 eV, as in HSE06. The coupling narrows r²SCAN's least direct gap by 0.33 eV, to 4.81 eV, which the shift makes 5.15 eV. It narrows r²SCAN's band gap by 0.33 eV, and the same change turns the 5.48 eV in HSE06 into 5.15 eV.", "The polarisations' onsets lie close together: their spread, from where one reaches 1 per μm to where all do, is 0.01 eV.", "Up to 12 eV, the mean ε₂, smoothed, has peaks of 7.0 at 7.3 eV and 8.0 at 8.3 eV.", "Without the coupling, by the same functional and shift, absorption would reach 1 per μm at 5.49 eV, which is 0.01 eV above its band gap of 5.48 eV; the index at 589 nm would be 1.85; the Abbe number would be 28.2; a film's efficiency would be 0.0%."]}, "run_times": {"this_property": ["r²SCAN single point, 2 runs (4 atoms): 4 s (100 k-points) and 7 s (320 k-points) on 4 vCPUs (Intel Xeon).", "r²SCAN single point with band energies, 2 runs (4 atoms, 100 k-points): 4 s (bands at 3 k-points) and 7 s (bands at 60 k-points) on 4 vCPUs (Intel Xeon).", "HSE06 single point with band energies (4 atoms, 48 k-points, bands at 2 k-points): 7 s on 16 vCPUs (AMD EPYC).", "r²SCAN+SOC single point with band energies (4 atoms, 100 k-points, with a search for the band edges over many further k-points): 7 s on 16 vCPUs (AMD EPYC).", "r²SCAN+SOC single point with independent-particle optics (4 atoms, 144 k-points, 31,104-point k-mesh for the optics, 46 empty bands): 11 min on 16 vCPUs (AMD EPYC).", "r²SCAN single point with independent-particle optics (4 atoms, 144 k-points, 31,104-point k-mesh for the optics, 23 empty bands): 1.8 min on 16 vCPUs (AMD EPYC).", "r²SCAN single point with independent-particle optics (4 atoms, 144 k-points, 23 empty bands): 26 s on 4 vCPUs (AMD EPYC).", "Together these used 3.5 vCPU-hours."]}}